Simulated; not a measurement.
{"material": "amorphous Si₆₀B₄₀ oxynitride with 39% N", "family": "silicate glasses and oxynitrides", "design": {"base": "Si", "second": "B", "second_percent": 40, "third": null, "third_percent": 0, "fourth": null, "fourth_percent": 0, "nitrogen": 39}, "nominal_atomic_percent": {"B": 15.96, "N": 23.44, "O": 36.66, "Si": 23.94}, "method": "One cell of this glass, which learned potentials quenched from the melt and DFT then relaxed. One cell's values scatter about the glass's. Springs kept the hot anions from pairing. So fast a quench leaves more disorder than a real glass has, and the composition may really crystallise or unmix. VASP then calculated the cells in r²SCAN+rVV10 at one k-point, without spin. A cell counts as relaxed if no force is over 0.15 eV/Å. A learned potential proposes how the ions follow a strain or a field, and directions in which it slides are pinned. That can leave one cell's modulus a fifth too high. The moduli are Voigt's averages, an upper bound. Neighbours are counted within 1.32 times the cation's usual distance to its three nearest anions, and their means are over the cations. The mean bond length averages each kind of bond's median. The formation energy is from the elements' crystals and molecules, whose runs had their own cutoff and k-meshes, with no correction. The electrons' responses are plain r²SCAN's. The spectrum is of independent electrons on a finer mesh, with the empty bands raised by HSE06's shift. Tauc's line is fitted where α is 30,000 to 200,000 per cm, and no gap is given where it ends well below the cells' lowest transitions. The index is at 633 nm, from ε∞ in a finite field, with that spectrum's dispersion.", "check_against_measurements": {"summary": "Against measurements on dense films and bulk glasses of oxides and oxynitrides, this method's mean error, and its root-mean-square error in a change, were: density 1% low and 5% (45 cases); Young's modulus 18% low and 21% (29 cases); index 1% high and 3% (34 cases); dielectric constant κ 3% low and 37% (76 cases); Tauc gap 13% low and 23% (31 cases, and 1 with no value). Over amorphous materials of all sorts, they were 1% high and 2% for 50 bond lengths, and 1% high and 13% for 53 coordination numbers. No formation energy or thermal conductivity was compared.", "properties": {"density": {"bar": "met", "least_change_taken_as_resolved": "12%"}, "Young's modulus": {"bar": "missed, with an error in a change of 21% (23% among films), against a bar of 11% and 64% for predicting no change", "least_change_taken_as_resolved": "26%"}, "refractive index": {"bar": "missed, with an error in a change of 4.1% among films, against a bar of 3.5% and 19% for predicting no change", "least_change_taken_as_resolved": "7%"}, "dielectric constant κ": {"bar": "missed, with an error in a change of 37% (45% among films), against a bar of 15% and 90% for predicting no change", "least_change_taken_as_resolved": "57%"}, "Tauc gap": {"bar": "missed, with an error in a change of 23%, against a bar of 9% and 39% for predicting no change", "least_change_taken_as_resolved": "26%"}, "mean bond length": {"bar": "missed, with an error in a change of 2.7% among films, against a bar of 2% and 22% for predicting no change", "least_change_taken_as_resolved": "4%"}, "mean coordination number": {"bar": "missed, with an error in a change of 13% (15% among films), against a bar of 10% and 69% for predicting no change", "least_change_taken_as_resolved": "17%"}}}, "caution": "Some of these results are doubtful; see the notes after them.", "atoms_in_the_cell": {"B": 16, "N": 24, "O": 36, "Si": 24}, "density_g_per_cm3": 2.395, "youngs_modulus_gpa": 102.651, "mean_coordination": 3.55, "mean_bond_length_angstrom": 1.591, "formation_energy_ev_per_atom": -1.975, "static_dielectric_constant": 5.106, "refractive_index": 1.678, "tauc_gap_ev": 4.831, "bulk_modulus_gpa": 72.073, "shear_modulus_gpa": 40.65, "electronic_dielectric_constant": 2.761, "hse06_gap_between_levels_at_gamma_ev": 4.914, "failures": [], "structure_from_the_learned_potential": {"cubic_cell_side_angstrom": 10.696, "positions_angstrom": {"B": [[8.788, 9.639, 10.306], [10.58, 2.208, 7.423], [0.496, 9.224, 3.528], [6.175, 7.883, 1.455], [2.058, 9.841, 10.546], [4.462, 9.066, 0.486], [4.328, 6.393, 2.037], [2.463, 8.165, 1.646], [6.977, 7.191, 3.805], [0.568, 4.11, 3.129], [9.693, 2.911, 1.498], [2.192, 3.287, 10.052], [6.455, 5.588, 0.83], [8.338, 2.75, 8.572], [1.723, 10.513, 1.984], [4.133, 2.038, 10.314]], "N": [[1.698, 5.949, 7.462], [2.719, 1.995, 10.013], [7.228, 7.793, 2.509], [1.693, 4.447, 9.948], [9.294, 2.753, 7.731], [1.713, 3.556, 3.84], [4.649, 10.3, 6.708], [5.522, 6.581, 1.25], [6.312, 4.262, 1.331], [0.844, 5.512, 2.92], [5.75, 9.032, 0.737], [3.773, 5.063, 2.322], [7.179, 10.22, 5.558], [10.203, 8.254, 2.953], [3.105, 1.494, 4.924], [1.919, 9.259, 2.758], [3.6, 7.583, 2.498], [8.971, 3.773, 0.587], [3.101, 9.024, 0.438], [5.539, 1.865, 6.445], [7.282, 2.593, 9.495], [0.51, 2.01, 6.074], [8.074, 10.42, 2.772], [0.377, 10.176, 4.473]], "O": [[8.94, 8.96, 0.744], [2.232, 1.007, 2.341], [9.11, 1.284, 4.738], [4.283, 10.378, 3.326], [9.667, 6.338, 1.23], [10.04, 5.591, 9.419], [7.821, 7.632, 4.796], [10.299, 3.319, 2.616], [9.479, 9.485, 9.192], [4.505, 5.584, 6.518], [2.584, 3.7, 6.381], [4.965, 3.862, 4.546], [6.867, 4.275, 5.831], [2.914, 1.341, 7.517], [7.008, 1.845, 1.284], [8.538, 8.36, 7.125], [9.833, 10.646, 6.856], [3.273, 8.149, 7.56], [5.904, 8.05, 6.599], [1.375, 7.284, 9.425], [7.86, 0.088, 10.534], [5.063, 1.051, 9.974], [2.029, 10.198, 9.226], [6.888, 0.177, 8.213], [4.452, 3.2, 0.219], [4.43, 2.307, 2.572], [7.519, 5.846, 10.626], [3.711, 8.456, 5.044], [9.571, 1.53, 1.328], [0.55, 1.708, 8.542], [0.545, 8.537, 7.326], [1.141, 10.384, 0.723], [1.437, 7.348, 1.217], [5.961, 6.327, 4.192], [2.719, 5.888, 4.858], [6.791, 1.863, 4.142]], "Si": [[2.85, 5.29, 6.379], [6.134, 2.894, 5.226], [5.571, 5.202, 5.327], [4.706, 3.701, 1.771], [8.17, 0.738, 1.431], [9.115, 5.411, 0.057], [10.408, 0.601, 5.443], [0.196, 6.87, 2.121], [9.813, 9.239, 7.607], [6.654, 0.986, 9.578], [3.499, 8.929, 3.531], [1.992, 1.057, 8.767], [2.443, 5.103, 3.473], [7.772, 0.544, 4.29], [7.355, 3.233, 0.465], [1.874, 2.687, 5.302], [1.772, 7.629, 7.877], [3.953, 1.102, 6.333], [8.654, 8.795, 2.38], [6.196, 0.299, 6.735], [0.992, 5.697, 9.122], [4.374, 8.672, 6.499], [3.545, 1.165, 3.311], [7.369, 8.554, 6.038]]}}, "structure_relaxed_by_dft": {"cubic_cell_side_angstrom": 10.684, "positions_angstrom": {"B": [[8.785, 9.625, 10.295], [10.537, 2.223, 7.406], [0.497, 9.206, 3.528], [6.171, 7.876, 1.428], [2.045, 9.843, 10.532], [4.46, 9.065, 0.458], [4.324, 6.392, 2.016], [2.472, 8.173, 1.641], [6.97, 7.18, 3.778], [0.582, 4.083, 3.109], [9.689, 2.888, 1.476], [2.178, 3.302, 10.068], [6.452, 5.579, 0.832], [8.306, 2.736, 8.556], [1.714, 10.507, 1.992], [4.123, 2.03, 10.306]], "N": [[1.711, 5.931, 7.474], [2.71, 2.012, 10.006], [7.228, 7.77, 2.485], [1.691, 4.479, 10.025], [9.236, 2.744, 7.68], [1.723, 3.552, 3.842], [4.646, 10.287, 6.711], [5.515, 6.574, 1.23], [6.318, 4.257, 1.348], [0.846, 5.49, 2.899], [5.742, 9.034, 0.74], [3.772, 5.06, 2.315], [7.173, 10.206, 5.551], [10.203, 8.233, 2.952], [3.107, 1.485, 4.924], [1.924, 9.252, 2.763], [3.612, 7.584, 2.492], [8.966, 3.76, 0.582], [3.096, 9.043, 0.43], [5.538, 1.864, 6.441], [7.254, 2.579, 9.489], [0.509, 2.011, 6.068], [8.062, 10.396, 2.781], [0.362, 10.164, 4.462]], "O": [[8.944, 8.957, 0.751], [2.234, 1.011, 2.347], [9.096, 1.295, 4.736], [4.294, 10.368, 3.326], [9.658, 6.332, 1.215], [10.029, 5.576, 9.393], [7.812, 7.632, 4.775], [10.318, 3.274, 2.593], [9.479, 9.482, 9.183], [4.502, 5.589, 6.512], [2.599, 3.69, 6.38], [4.945, 3.859, 4.55], [6.867, 4.282, 5.807], [2.906, 1.341, 7.514], [6.995, 1.83, 1.292], [8.534, 8.347, 7.118], [9.839, 10.642, 6.862], [3.27, 8.135, 7.564], [5.903, 8.044, 6.598], [1.361, 7.284, 9.422], [7.832, 0.07, 10.523], [5.044, 1.028, 9.973], [1.983, 10.21, 9.209], [6.881, 0.161, 8.209], [4.477, 3.186, 0.216], [4.438, 2.304, 2.569], [7.51, 5.824, 10.598], [3.704, 8.445, 5.044], [9.55, 1.505, 1.302], [0.538, 1.767, 8.537], [0.547, 8.518, 7.306], [1.128, 10.377, 0.733], [1.442, 7.352, 1.217], [5.951, 6.322, 4.181], [2.698, 5.886, 4.859], [6.785, 1.871, 4.136]], "Si": [[2.85, 5.282, 6.377], [6.126, 2.896, 5.223], [5.565, 5.206, 5.318], [4.709, 3.699, 1.769], [8.151, 0.718, 1.436], [9.105, 5.397, 0.046], [10.394, 0.606, 5.435], [0.205, 6.851, 2.107], [9.808, 9.228, 7.599], [6.632, 0.972, 9.572], [3.504, 8.92, 3.528], [1.969, 1.088, 8.763], [2.442, 5.099, 3.467], [7.762, 0.545, 4.287], [7.344, 3.219, 0.465], [1.878, 2.679, 5.301], [1.769, 7.615, 7.875], [3.95, 1.1, 6.337], [8.65, 8.774, 2.386], [6.192, 0.296, 6.73], [0.996, 5.687, 9.125], [4.37, 8.662, 6.501], [3.553, 1.166, 3.312], [7.366, 8.541, 6.027]]}}, "notes_on_the_results": {"known_limit": "Over the 6 cells of amorphous Si₆₀B₄₀ oxynitride with 39% N, 13 of the 96 B atoms have only two neighbours. The learned potential's fast quench often leaves such atoms, so boron's coordination here, and the properties that depend on it, needn't be a real glass's."}, "run_times": ["melt and quench on the learned potential PET-MAD-S 1.6 (with VASP's single points, to correct its pressure), 6 runs (98 to 103 atoms): 3,813 to 8,806 s each on 4 vCPUs (AMD EPYC, Intel Xeon).", "r²SCAN+rVV10 relaxation in VASP, 6 runs (98 to 103 atoms): 260 to 529 s each on 16 vCPUs (AMD EPYC, Intel Xeon).", "r²SCAN response to a field in VASP, 4 runs (98 to 103 atoms): 582 to 1,267 s each on 16 vCPUs (AMD EPYC, Intel Xeon).", "r²SCAN+rVV10 force constants in VASP, 4 runs (98 to 103 atoms): 425 to 671 s each on 16 vCPUs (AMD EPYC, Intel Xeon).", "r²SCAN+rVV10 elastic constants in VASP, 6 runs (98 to 103 atoms): 801 to 1,180 s each on 16 vCPUs (AMD EPYC, Intel Xeon).", "HSE06 levels in VASP, 4 runs (98 to 103 atoms): 124 to 133 s each on 16 vCPUs (AMD EPYC).", "r²SCAN optical spectrum in VASP, 4 runs (98 to 103 atoms): 379 to 1,150 s each on 16 vCPUs (AMD EPYC, Intel Xeon)."]}